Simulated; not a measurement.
{"step": "Mo(NH2)Cl* → Mo(NH2)* + Cl*", "face": "β-Mo₂N(001)", "about": "Part of a network of reactions for the thermal atomic layer deposition of Mo2N on itself. The slab was cut from the crystal at rev-vdW-DF2's lattice (a = 4.244, c = 7.987 Å), and is 10.3 Å thick, with its lowest 67% of atoms held and Mo and N outermost. In rev-vdW-DF2 it had the lowest surface energy of 12 endings with the film's own formula, of 8 low-index faces that aren't polar, each in its smallest cell. In rev-vdW-DF2's tests of this slab with Cl, CO and an adatom, a finer k-mesh than the energies' moved an energy of adsorption by up to 0.03 eV (1.3%), a wider cell (where the site was the same) by 0.01 eV (0.4%), and more held layers by 0.01 eV (0.6%), where the percentages are of those energies' mean size. In rev-vdW-DF2 3.5% of the bulk crystal's phonon modes are imaginary, down to 125i cm⁻¹, so it may distort, though this slab didn't. By that functional's static energies this ending would take up more N wherever the film is stable, so a lone fragment here binds to a face that would probably be partly covered. Vibrations are taken on a rigid slab, so by the reduced mass the stretch of a bond to one of its N, other than H's, can be a quarter or more too low. The film is taken to be this form of the crystal, though it may grow in another, or be amorphous.", "method": "Plane-wave PAW DFT in our DFT code. rev-vdW-DF2 made the structures and vibrations, from starts that learned potentials proposed, and r²SCAN+rVV10, optB88-vdW and RPBE are single points on those structures. optB88-vdW is close kin to rev-vdW-DF2, so their agreement shows little, and RPBE has no dispersion, so it binds large fragments too weakly. A star marks what is adsorbed. Each fragment is alone in its cell on a clean face, where a film that grows is crowded and rough. Energies are electronic, with no zero-point energy unless they say so. The slab is Mo72N36, with its lowest 72 atoms held, in a cell of 1.08 nm² by 27.5 Å, with a dipole correction. Its k-mesh is 2×2 shifted for structures and 3×3 shifted for energies, which are extrapolated from a Gaussian smearing of 0.2 eV. Each energy had a search for lower electronic states. rev-vdW-DF2's also tested for a magnet, and the other methods have spin only where it found one. Wavenumbers are with the slab held still, so by the reduced mass the stretch of a bond to one of its atoms is too low, by up to about half where that atom is much the lighter. Reactants and products are each at their lowest found, and apart, from runs that aren't among those timed here. Atoms count as bonded within 1.22 times the sum of their covalent radii plus 0.1 Å, and hollows of different stacking aren't told apart.", "search": "The learned potential PET-MAD began 18 scans and 40 guesses with the bonds half made, and refined the lowest, which it also tried at 24 other places. Another learned potential climbed from 32 copies of the lowest tops. DFT tried 3 of the lowest paths, and a lower one may exist. Moves between sites and conformers are taken to be faster than the step. One calculator jumped between all these structures, which is the likely cause of any warning on its trajectory's energy.", "known_errors": ["Against 15 barriers of small molecules on Ru, Rh, Ir and NiAl, derived from measurements (three are those of functionals that match molecular beams, one of them RPBE), the mean absolute error was 0.41 eV (46% of the mean size) in rev-vdW-DF2, 0.50 (55%) in r²SCAN+rVV10, 0.35 (39%) in optB88-vdW and 0.16 (18%) in RPBE. On average rev-vdW-DF2 put the 7 from the gas 0.56 eV (77%) too low, the 5 splittings on the surface 0.29 eV (31%) too low and the 3 recombinations 0.28 eV (22%) too high. In rev-vdW-DF2, 29 differences between them of over 0.2 eV (0.87 on average) were 58% off, and 86% had the right sign. So rev-vdW-DF2 missed our pass mark (0.2 eV and 25%, with differences under 50% off and 85% right in sign). RPBE met it. Trends between faces are barely tested. No measured case had a halogen, a precursor or a large ligand, or was on Mo or a silicide.", "In all 26 whole reactions that were checked against tabulated enthalpies (of metal halides, carbonyls and RuO₄), all four methods put the way from the gaseous precursor to the film too far uphill, by a mean 1.6 to 1.9 eV a molecule (47% to 57% of the mean size). Their spread doesn't show this error, and how it's shared among the steps is unknown.", "A random 162 steps were searched again on PET-MAD alone, about three times as hard and from another seed. In rev-vdW-DF2 its top was over 0.1 eV lower (about 14% of a typical barrier) in 24, and that much higher in 11. Only 10 of the lower ones were converged saddles that lead to the products, and those were at most 0.5 eV lower.", "As a test of the program alone, VASP made r²SCAN+rVV10 single points on the same structures for 1099 steps of smaller fragments without spin. Its barriers differed from our DFT code's by a mean 0.004 eV (0.6% of their mean size), and by at most 0.03."], "outcome": "The top is a saddle that was converged on DFT's forces, with a negative curvature along its mode. DFT relaxations from its two sides gave the structures before and after it. Those could stop at 0.05 eV/Å, so either may be a shelf and no true minimum.", "top_above_the_reactants_eV": {"rev-vdW-DF2": 0.73, "r²SCAN+rVV10": 0.66, "optB88-vdW": 0.77, "RPBE": 0.83, "range": "0.17 eV, 23% of their mean size (0.11 eV without RPBE)"}, "reaction_energy_eV": {"rev-vdW-DF2": 0.67, "r²SCAN+rVV10": 0.63, "optB88-vdW": 0.73, "RPBE": 0.84, "range": "0.21 eV, 29% of their mean size (0.10 eV without RPBE)", "signs": "agree"}, "rates": {"about": "By transition-state theory, at kT/h over the highest in free energy of the top and the two sides, with no tunnelling, diffusion or count of equivalent paths. Where two fragments meet, a constant is per site, and is to be multiplied by both coverages. The adsorbate's atoms vibrate harmonically on a rigid slab, with imaginary modes and those under 50 cm⁻¹ raised to that, which understates the entropy of what is loosely bound.", "°C": [200, 300, 400], "forward": {"rev-vdW-DF2_zero_point_change_to_the_top_eV": -0.02, "rev-vdW-DF2_prefactor_over_the_top_at_300_°C_per_s": "7.2e+12", "log10_rate_constant_per_s": {"rev-vdW-DF2": [5.2, 6.6, 7.5], "r²SCAN+rVV10": [6.0, 7.2, 8.1], "optB88-vdW": [4.8, 6.2, 7.2], "RPBE": [4.1, 5.7, 6.8], "range": [1.9, 1.5, 1.3], "range_without_RPBE": [1.2, 1.0, 0.9]}}, "backward": {"rev-vdW-DF2_zero_point_change_to_the_top_eV": -0.01, "rev-vdW-DF2_prefactor_over_the_top_at_300_°C_per_s": "3.1e+12", "log10_rate_constant_per_s": {"rev-vdW-DF2": [11.9, 12.0, 12.1], "r²SCAN+rVV10": [12.2, 12.3, 12.3], "optB88-vdW": [12.0, 12.1, 12.2], "RPBE": [12.6, 12.6, 12.6], "range": [0.7, 0.6, 0.5], "range_without_RPBE": [0.3, 0.3, 0.2]}}}, "in_rev-vdW-DF2": {"apart": {"Mo(NH2)Cl*": "Mo to 4 Mo; Cl to 1 Mo; N to 1 Mo", "Mo(NH2)*": "Mo to 5 Mo and 1 N; N to 1 Mo", "Cl*": "Cl to 2 Mo"}, "along_the_path": {"before": {"eV_against_the_top_on_the_structures_mesh": -0.75, "parting_Mo1–Cl2_Å": 2.4, "bonded": "Mo to 4 Mo; Cl to 1 Mo; N to 1 Mo"}, "top": {"eV_against_the_top_on_the_structures_mesh": 0.0, "parting_Mo1–Cl2_Å": 3.07, "bonded": "Mo to 5 Mo; Cl to 2 Mo; N to 1 Mo"}, "after": {"eV_against_the_top_on_the_structures_mesh": -0.11, "parting_Mo1–Cl2_Å": 3.7, "bonded": "Mo to 5 Mo; Cl to 2 Mo; N to 1 Mo"}}, "at_the_top": {"bonds_to_the_slab_Å": {"Mo1–Mo(s)": [2.29, 2.58, 2.68, 2.98, 3.23], "Cl2–Mo(s)": [2.48, 2.96], "N3–Mo(s)": [2.17]}, "own_bonds_Å": {"Mo1–N3": 2.11, "N3–H4": 1.02, "N3–H5": 1.03}, "bader_charge_e": -0.6, "bader_charges_e": {"Mo1": 0.5, "Cl2": -0.64, "N3": -1.19, "H4": 0.36, "H5": 0.35}, "work_function_eV": {"clean": 4.15, "with_it": 3.97}, "d_band_centre_of_the_bonded_atoms_when_clean_eV": -0.32, "largest_move_of_a_slab_atom_Å": 0.28, "wavenumbers_cm-1": "88i 79 100 131 162 215 242 350 506 612 688 702 1485 3331 3421", "structure_Å": "Mo1 0.00 0.00 1.15; Cl2 2.10 -2.07 2.01; N3 -0.98 1.68 1.97; H4 -0.51 2.43 2.47; H5 -1.86 1.45 2.46; Mo(s) 0.18 0.56 -2.02; Mo(s) -1.47 -0.98 -0.31; Mo(s) 1.68 2.00 -0.26; Mo(s) -1.21 1.99 -0.17; Mo(s) 1.95 -0.99 -0.22; Mo(s) 1.69 -3.87 -0.30"}}, "doubts": ["Some of these results are doubtful; see the notes after them."], "notes_on_the_results": {"doubts": ["Mo(NH2)Cl* had the program's warning on its electronic state: density in vacuum."]}, "run_times": ["a search for a fragment's poses with the learned potential PET-MAD (113 atoms): 488 s on 16 vCPUs (AMD EPYC).", "a search for a step's saddles with the learned potential PET-MAD (113 atoms): 578 s on 16 vCPUs (AMD EPYC).", "rev-vdW-DF2 search for a saddle and its ends in our DFT code, with the learned potential PET-MAD choosing the steps, 2 runs (113 atoms): 697 to 2,768 s each on 16 vCPUs (AMD EPYC, Intel Xeon).", "rev-vdW-DF2 relaxation of a slab in our DFT code (108 atoms): 56 s on 16 vCPUs (AMD EPYC).", "rev-vdW-DF2 single point on a slab in our DFT code, with a search for lower electronic states, 3 runs (108 to 113 atoms): 31 to 1,487 s each on 16 vCPUs (AMD EPYC, Intel Xeon).", "r²SCAN+rVV10 single point on a slab in our DFT code, with a search for lower electronic states, 2 runs (108 to 113 atoms): 227 to 283 s each on 16 vCPUs (AMD EPYC, Intel Xeon).", "optB88-vdW single point on a slab in our DFT code, with a search for lower electronic states, 2 runs (108 to 113 atoms): 95 to 120 s each on 16 vCPUs (AMD EPYC, Intel Xeon).", "RPBE single point on a slab in our DFT code, with a search for lower electronic states, 2 runs (108 to 113 atoms): 71 to 122 s each on 16 vCPUs (AMD EPYC, Intel Xeon).", "searches for saddles and their ends with a learned potential, and not DFT (113 atoms): 20 s on one shared H100.", "rev-vdW-DF2 force constants of an adsorbate by finite differences in our DFT code (113 atoms): 869 s on 16 vCPUs (Intel Xeon)."]}